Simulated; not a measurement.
{"property": "capture of carriers at a defect's level", "host": "monoclinic ZrO₂", "formula": "ZrO2", "space_group": "P2_1/c", "defect": "Os on a site of Zr", "symbol": "Os_Zr", "level": "(+2/+1)", "series": ["Capture at the levels of Os_Zr in monoclinic ZrO₂", "Capture at the (+2/+1) level of Os_Zr in monoclinic ZrO₂, alone and with a neighbouring defect", "Capture at the (+2/+1) level of defects on a site of Zr in monoclinic ZrO₂", "Capture at the (+2/+1) level of Os on a cation's site, in several hosts"], "method": "Every value is calculated by DFT, and not measured, in our plane-wave PAW DFT code. Each is under its method's name: the screened hybrid HSE06; DD-r²SCAN, which is r²SCAN with a share of 1/ε∞ = 0.206 of unscreened exact exchange; the middle-range hybrid HISS; or plain r²SCAN, whose gap is too narrow. The cell has 144 sites, on r²SCAN's lattice, with one mean-value k-point and smooth cutoffs centred on 510 eV (HSE06 and HISS) and 540 eV (DD-r²SCAN and r²SCAN). Each charge's start came from a search of many sites, shapes and spins in r²SCAN and HSE06. HSE06 relaxed those starts. To find two states that a downhill path joins, one charge's structure is then given the other charge and relaxed. Each method relaxed both states at those spins, and followed each along the line through the minima, with closed shells kept unpolarised. Lower electronic states were searched for at both minima's structures, and not at the other points. The points take a looser SCF tolerance than the default, which moved a test's energy by under 0.2 meV. Where the carrier leaves its orbital on the defect, the difference of the two curves is extended as a straight line. Levels have Kumagai and Oba's correction (Phys. Rev. B 89, 195205), and count from that method's own band edges. The ions beyond the cell are added, as a second vibration that a point charge displaces, to the relaxation energies, Huang–Rhys factors, light, barriers and cross-sections. Cross-sections follow Alkauskas, Yan and Van de Walle (Phys. Rev. B 90, 075202), on each method's anharmonic curves. All take HSE06's electron–phonon coupling with the bands within 26 meV of the edge, uncorrected for the cell's charge, and a point charge's Sommerfeld factor at HSE06's harmonic mean mass. That analysis is by our own code. There is no spin–orbit coupling, dispersion term, vibrational entropy or narrowing of the gap by vibrations.", "lab_check": {"result": "This kind missed most of the marks that were set before it was compared with measurements. Only its levels passed. The figures are HSE06's, mostly for Si, Ge and GaN, and no gate oxide or silicon nitride was checked.", "levels": "Passed in HSE06 and DD-r²SCAN, and missed in the other two. 55 of 57 were found, and missed by 0.13 eV on average (10% of the gap), and by up to 0.67. DD-r²SCAN's missed by 0.13, HISS's by 0.18 and r²SCAN's by 0.28. Differences within a host missed by 0.14 eV, which is 90% of their mean size, though those over 0.2 eV had the right sign in 93% of pairs. The only three in oxides (Ga₂O₃ and ZnO) were all about 0.4 eV too shallow (34 to 71% of their depth). HSE06's gaps of GaN and AlN are 8% too narrow, and the other hybrids' 5 to 16% too wide. Oxides' gaps may be further off.", "relaxation_energies": "Missed. 20 were too large by 0.17 eV on average (53% of the measured mean), as an offset and not a factor, and the other hybrids' were larger still. In GaN about 0.07 eV of that comes from how the measured ones are defined. Changes within a host were good to 28%, and those over 0.1 eV had the right sign in 96% of pairs. Ten phonon energies were 37% too low, largely as they leave out the ions beyond the cell.", "light": "Missed. All 16 energies were too low, by 0.45 eV on average (17%; DD-r²SCAN's missed by 12% and HISS's by 11%) and by up to 1.3 in ZnO, though changes over 0.2 eV within a host all had the right sign. Ten widths in GaN were within 11% on average, but their order was unreliable.", "cross_sections": "Missed badly. 30 of 44 got a value. The 16 that release under three times their relaxation energy were off by a median factor of 10, and by up to 10⁵. The other 14 were off by a median factor of about 6,000, and by up to 10¹⁰ or more, nearly all too low, as were all 7 at attractive centres.", "barriers": "Missed. The cross-sections' own had a value for only 11, which missed by 0.02 eV on average, or as much as their size. Of the 16 classical barriers on the curves, 8 were under 0.1 eV, and the rest were 0.12 to 2.3 eV. So a high barrier or a small cross-section here doesn't show that the real capture is slow."}, "known_error": "A random sample, of 69 levels of 25 defects, was repeated in HSE06 in a cell about twice as large, at one k-point. In gaps over 2 eV the levels moved by 0.3% of the gap on average, the relaxation energies by 1.5% of their mean and the barriers by 5% of theirs. In narrower gaps those were 1.3%, 7% and 27%, the last mostly in a few cases. Cross-sections typically moved under twofold, but at worst by over 10⁵ (in Ge). By the later, fuller set of those repeats, about one in nine distances between the minima, and one in seven Huang–Rhys factors, moved by 10% or more. Searching 26 crossings in all coordinates changed their barriers by about 20% of their mean, and lowered 5 by over 0.1 eV. In a small cell, VASP's HSE06 repeated 172 sums of the two relaxation energies to 0.3% of their mean in the wider gaps, and to 0.5% in the narrower. In one more it ended in another electronic state, and was 55% higher. A barrier that rests on an extended curve is rough. Searching 47 defects again, with three times the random moves, found a state that was over 0.1 eV lower at 5 of their 154 stable charges (3%), all in oxides.", "definitions": "Q is the mass-weighted distance along the straight line from the higher charge's minimum (x = 0) to the lower's (x = 1). A charge's relaxation energy is its energy at the other's structure above its own minimum. Its phonon energy is from the cell's curvature along Q about that minimum, and its Huang–Rhys factor counts the phonons in its relaxation. A barrier on the curves is the least classical energy at which the two states meet, with the carrier at its band's edge. Tunnelling or a crossing off the line can make a real activation energy far lower, and a repulsive centre's field adds to it. Marcus's is (released − λ)²/4λ, for the mean relaxation energy λ, where the two are within twofold. A capture is inverted if it releases more than the final charge's relaxation energy. Light's energies are vertical ones, between the level and that band's edge. They're given where they lie in the gap and both charges keep the carrier on the defect, and don't show that it glows. A width is at half height, for a Gaussian. It takes one vibration along the line for all those in the cell, and so is narrower than they would give wherever soft and stiff ones both take part. A cross-section is for direct capture by many phonons alone, into one final structure, and is the coefficient over √(3kT/m), with the density-of-states mass. It leaves out capture through excited or hydrogen-like states, other vibrations, Auger capture and light, so a real one can be far larger. The carrier is taken to be in its band, though many oxides trap holes by themselves. A host's atom between the sites, with an empty site beside it, has sometimes just swung aside by about 1 Å, with its bonds whole. A small v is a vacancy.", "notes_with_values_in_HSE06_unless_they_name_another_method": ["In this host HSE06 traps a hole with no defect, about 0.18 eV from its band's edge. So a defect binds one only by as much as its level is deeper than that.", "Some of these results are doubtful; see the notes after them."], "band_gap_eV": {"HSE06": 5.29, "DD-r²SCAN": 6.01, "HISS": 6.14, "r²SCAN": 4.15}, "level_above_valence_band_eV": {"HSE06": 1.37, "DD-r²SCAN": 1.59, "HISS": 1.58, "r²SCAN": 0.94}, "distance_between_the_minima_u½Å": {"HSE06": 4.78, "DD-r²SCAN": 4.76, "HISS": 4.84, "r²SCAN": 4.47}, "longest_move_of_an_atom_Å": {"HSE06": 0.52, "DD-r²SCAN": 0.51, "HISS": 0.53, "r²SCAN": 0.47}, "part_of_each_relaxation_energy_from_ions_beyond_the_cell_eV": 0.27, "states": [{"charge": 2, "net_spin_μB": 2, "structure_in_HSE06": "One Os lies on a 7-fold site of Zr, with 7 O at 1.88 to 2.10 Å.", "relaxation_energy_eV": {"HSE06": 1.18, "DD-r²SCAN": 1.22, "HISS": 1.33, "r²SCAN": 1.07}, "phonon_energy_meV": {"HSE06": 33, "DD-r²SCAN": 34, "HISS": 35, "r²SCAN": 31}, "Huang_Rhys_factor": {"HSE06": 31.0, "DD-r²SCAN": 32.0, "HISS": 33.0, "r²SCAN": 29.0}}, {"charge": 1, "net_spin_μB": 3, "structure_in_HSE06": "One Os lies on a 7-fold site of Zr, with 6 O at 1.90 to 2.04 Å.", "relaxation_energy_eV": {"HSE06": 1.78, "DD-r²SCAN": 1.82, "HISS": 1.98, "r²SCAN": 1.54}, "phonon_energy_meV": {"HSE06": 23, "DD-r²SCAN": 24, "HISS": 24, "r²SCAN": 22}, "Huang_Rhys_factor": {"HSE06": 68.0, "DD-r²SCAN": 69.0, "HISS": 73.0, "r²SCAN": 60.0}}], "electron_capture": {"reaction": "Os_Zr(+2) + e⁻ → Os_Zr(+1)", "centre": "attractive", "energy_released_eV": {"HSE06": 3.92, "DD-r²SCAN": 4.42, "HISS": 4.55, "r²SCAN": 3.21}, "barrier_rests_on_an_extended_curve_in": "HSE06, DD-r²SCAN, HISS and r²SCAN", "Marcus's_barrier_eV": {"HSE06": 1.0, "DD-r²SCAN": 1.38, "HISS": 1.28, "r²SCAN": 0.69}, "emitted_light_eV": {"HSE06": 2.13, "DD-r²SCAN": 2.6, "HISS": 2.58, "r²SCAN": 1.67}, "its_width_at_0_K_eV": {"HSE06": 0.57, "DD-r²SCAN": 0.58, "HISS": 0.6, "r²SCAN": 0.54}, "absorbed_light_that_frees_the_carrier_eV": {"HSE06": 5.1, "DD-r²SCAN": 5.64, "HISS": 5.88}, "doubts_on_the_cross_section": "An attractive centre often captures much faster through its hydrogen-like states.", "direct_multiphonon_cross_section_at_300_K_cm²": {"HSE06": 6e-23, "DD-r²SCAN": "under 1e-24", "HISS": "under 1e-24", "r²SCAN": 5.4e-20}, "in_HSE06": {"coupling_eV_per_u½Å": 0.054, "coupling_taken_at": "Os_Zr(+2)", "Sommerfeld_factor_at_300_K": 19.0, "coefficient_at_300_K_cm³_per_s": 4e-16, "cross_section_cm²": {"150 K": 7.8e-24, "450 K": 6.6e-22}, "its_activation_energy_near_300_K_eV": 0.13}}, "hole_capture": {"reaction": "Os_Zr(+1) + h⁺ → Os_Zr(+2)", "centre": "repulsive", "energy_released_eV": {"HSE06": 1.37, "DD-r²SCAN": 1.59, "HISS": 1.58, "r²SCAN": 0.94}, "barrier_rests_on_an_extended_curve_in": "HSE06, DD-r²SCAN, HISS and r²SCAN", "barrier_on_the_curves_eV": {"HSE06": 0.0, "DD-r²SCAN": 0.02, "HISS": 0.0, "r²SCAN": 0.02}, "Marcus's_barrier_eV": {"HSE06": 0.0, "DD-r²SCAN": 0.0, "HISS": 0.0, "r²SCAN": 0.03}, "emitted_light_eV": {"HSE06": 0.19, "DD-r²SCAN": 0.37, "HISS": 0.26}, "absorbed_light_that_frees_the_carrier_eV": {"HSE06": 3.16, "DD-r²SCAN": 3.41, "HISS": 3.56, "r²SCAN": 2.48}, "direct_multiphonon_cross_section_at_300_K_cm²": {"HSE06": 1.2e-17, "DD-r²SCAN": 7.4e-18, "HISS": 1.1e-17, "r²SCAN": 4.8e-18}, "its_range_among_the_hybrids_in_decades": 0.2, "in_HSE06": {"coupling_eV_per_u½Å": 0.006, "coupling_taken_at": "Os_Zr(+2)", "Sommerfeld_factor_at_300_K": 0.0033, "coefficient_at_300_K_cm³_per_s": 7.7e-11, "cross_section_cm²": {"150 K": 2.4e-18, "450 K": 2.3e-17}, "its_activation_energy_near_300_K_eV": 0.05}}, "agreement_between_methods": {"the_level_lies": {"in the gap's lower half": "HSE06, DD-r²SCAN, HISS and r²SCAN"}, "the_lower_barrier_on_the_curves_is": {"the hole's": "HSE06, DD-r²SCAN, HISS and r²SCAN"}, "the_electron's_capture_is": {"inverted": "HSE06, DD-r²SCAN, HISS and r²SCAN"}, "the_hole's_capture_is": {"inverted": "HSE06, DD-r²SCAN and HISS", "not inverted": "r²SCAN"}, "range_of_λ_among_the_hybrids_as_percent_of_its_mean": 11}, "atoms_in_HSE06": {"orbital_that_takes_the_carrier": "By Löwdin's projections at x = 0.4 and one k-point, which can make like atoms differ, it has 49% on Os1 (mostly d), 15% on O6 (mostly p), 8% on O1 (mostly p) and 7% on O4 (mostly p), and 1% on the half of the atoms that is furthest from the defect.", "bonds_and_near_distances_that_change_most_Å_from_+2_to_+1": ["O6–Os1 2.092 → 2.848", "O6–Zr2 2.337 → 2.147", "O6–Zr1 2.228 → 2.057", "O6–Zr3 2.234 → 2.075", "O5–Zr5 2.396 → 2.528", "Zr4–O1 2.245 → 2.122"], "columns": "atom | place at x = 0, in Å from the defect's middle | move to x = 1, in Å | moments at x = 0 and 1, in μB | Bader charges likewise", "nearest_atoms": ["O1 | -1.54 1.05 -0.21 | -0.16 0.08 -0.08 | 0.14 0.17 | -1.11 -1.18", "O2 | -1.16 -1.37 0.73 | 0.09 0.06 -0.01 | 0.17 0.17 | -1.15 -1.20", "O3 | -0.73 -0.66 -1.72 | -0.06 0.02 -0.13 | 0.05 0.10 | -1.18 -1.21", "O4 | 1.46 -1.06 -0.88 | -0.01 0.03 0.05 | 0.06 0.09 | -1.22 -1.29", "O5 | 0.58 1.39 1.35 | 0.05 -0.13 -0.04 | 0.08 0.10 | -1.22 -1.28", "O6 | 1.05 -0.95 1.54 | 0.24 -0.29 0.35 | 0.00 0.02 | -1.22 -1.33", "O7 | 1.00 1.45 -1.14 | -0.02 0.06 -0.07 | 0.03 0.05 | -1.28 -1.30", "Zr1 | -0.45 -2.16 2.66 | 0.06 0.03 0.03 | 0.01 0.01 | 2.74 2.73", "Zr2 | 2.25 -2.64 0.46 | -0.04 0.04 0.06 | 0.01 0.01 | 2.73 2.75", "Zr3 | 1.80 0.46 3.10 | 0.00 -0.08 -0.02 | 0.01 0.01 | 2.74 2.73", "Zr4 | -2.94 2.66 0.50 | -0.02 0.00 -0.01 | 0.01 0.02 | 2.75 2.74", "Zr5 | -0.48 3.08 2.67 | 0.00 -0.02 0.01 | 0.00 0.00 | 2.73 2.72"]}, "curves_in_HSE06": {"columns": "x | Q in u½Å | the cell's energy in eV above its own minimum, of Os_Zr(+2) | of Os_Zr(+1). Brackets mark a point that the curve leaves out, as one charge's electrons are changing their state there or before it, and a dash one that wasn't obtained.", "points": ["-0.64 | -3.05 | 2.686 | –", "-0.52 | -2.48 | 1.470 | (4.380)", "-0.26 | -1.25 | 0.264 | 2.675", "0.00 | 0.00 | 0.000 | 1.511", "0.20 | 0.96 | 0.093 | 0.916", "0.40 | 1.91 | 0.298 | 0.503", "0.60 | 2.87 | 0.543 | 0.225", "0.80 | 3.83 | 0.778 | 0.057", "1.00 | 4.78 | (0.914) | 0.000", "1.31 | 6.28 | (1.254) | 0.151", "1.62 | 7.76 | (1.875) | 0.605", "1.94 | 9.29 | (2.831) | 1.399", "2.28 | 10.92 | (4.071) | 2.601"]}, "host_crystal": {"primitive_cell_Å": ["5.1534 0.0000 -0.0098", "0.0000 5.2249 0.0000", "-0.8617 0.0000 5.2606"], "supercell_matrix": [[-1, -2, -1], [1, -2, 1], [-2, 1, 1]], "nearest_image_Å": 12.5, "means_over_directions_in_r²SCAN": {"optical_permittivity": 4.86, "static_permittivity": 20.1, "mean_longitudinal_optical_phonon_meV": 87}, "masses_of_one_band_and_valley_in_HSE06": {"electron": {"density_of_states": 3.1, "harmonic_mean": 1.4}, "hole": {"density_of_states": 3.3, "harmonic_mean": 2.6}}}, "notes_on_the_results": {"notes_with_values_in_HSE06_unless_they_name_another_method": ["At the other charge's structure Os_Zr(+1) has a lower electronic state than the one whose values are given: by 0.57 eV in HSE06 (net spin 1 μB), 0.45 eV in DD-r²SCAN (net spin 1 μB), 0.61 eV in HISS (net spin 1 μB) and 0.45 eV in r²SCAN (net spin 1 μB).", "When the lowest Os_Zr(+1) was given a hole, it relaxed to a state 0.23 eV above the lowest Os_Zr(+2).", "In HSE06, DD-r²SCAN, HISS and r²SCAN the carrier changes its orbital on the defect between the minima. The curves keep to one orbital, so barriers beyond that change are less sure."]}, "run_times": ["HSE06 relaxation and search for lower electronic states in our DFT code, 4 runs (144 atoms): 23 to 67 s each on one H100.", "HSE06 in our DFT code: both charges' relaxations, the points of both curves, and the searches for lower electronic states (144 atoms): 265 s on one H100.", "HSE06 relaxation of the perfect supercell, and band edges in the primitive cell, in our DFT code (144 atoms): 16 s on one H200.", "HSE06 electron–phonon couplings with the band edges in our DFT code (144 atoms): 159 s on one H100.", "DD-r²SCAN in our DFT code: both charges' relaxations, the points of both curves, and the searches for lower electronic states (144 atoms): 422 s on one H100.", "DD-r²SCAN relaxation of the perfect supercell, and band edges in the primitive cell, in our DFT code (144 atoms): 24 s on one H200.", "HISS in our DFT code: both charges' relaxations, the points of both curves, and the searches for lower electronic states (144 atoms): 317 s on one H100.", "HISS relaxation of the perfect supercell, and band edges in the primitive cell, in our DFT code (144 atoms): 33 s on one H200.", "r²SCAN in our DFT code: both charges' relaxations, the points of both curves, and the searches for lower electronic states (144 atoms): 1,097 s on 32 vCPUs (AMD EPYC 9755).", "r²SCAN relaxation of the perfect supercell, and band edges in the primitive cell, in our DFT code (144 atoms): 12 s on 32 vCPUs (AMD EPYC)."]}